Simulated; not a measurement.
{"formula": "MgTi2MnRh2Al2", "space_group": "P-4m2", "property": "magnetic ground state among collinear orders", "method": {"name": "r²SCAN", "program": "dft", "known_error": "On metals of V to Ni other than oxides and halides in our tests, it told rightly whether a magnet has a net moment or is an antiferromagnet in 82 of 96, made strong magnets' net moments 14% too large on average, and gave moments to 13 of 22 that have no magnetic order. Its competing phases and elements may have used any of our builds. Put on one zero, their energies agreed within 0.13 meV per atom in nine of ten, but about one magnetic run in fifty ended in another state."}, "notes": ["The moments are spins alone, and a site's is that within a sphere whose radius is about 0.4 of its atom's shortest bond.", "A label such as Rh1 counts that element's sites, in the structure's order.", "Plain r²SCAN's moments in the antiferromagnetic metals that we tested were about right where the measured ones are large, but 1 to 2 μB too high where those are about 2 μB or less. Plain r²SCAN also gives moments, small or large, to many metals that have no magnetic order."], "caution": "Some of these results are doubtful; see the notes after them.", "structure": {"cell": {"a": 4.379, "c": 6.177}, "sites": [["Mg", "1a", 0, 0, 0], ["Ti", "2g", 0, 0.5, 0.258], ["Mn", "1c", 0.5, 0.5, 0.5], ["Rh", "1b", 0.5, 0.5, 0], ["Rh", "1d", 0, 0, 0.5], ["Al", "2g", 0, 0.5, 0.7435]], "relaxed_in": "r²SCAN", "starting_structure": "a calculated one from the Open Quantum Materials Database"}, "values": {"magnetic_order": "antiferromagnetic", "kind_of_order_is_decided_in_this_method": true, "net_moment_μB_per_formula_unit": 0.0, "site_moments_μB": {"Mn": [3.65, -3.65], "Rh1": [0.09, -0.09]}, "list_of_orders": [{"order": "the ground state's order (spins opposed in all of the Mn–Mn pairs at 4.38 Å and none at 6.18 Å)", "energy_meV_per_magnetic_atom": -111}, {"order": "spins opposed in all of the Mn–Mn pairs at 4.38 Å and all at 6.18 Å", "energy_meV_per_magnetic_atom": -92}, {"order": "spins opposed in half of the Mn–Mn pairs at 4.38 Å and none at 6.18 Å", "energy_meV_per_magnetic_atom": -23}, {"order": "spins opposed in half of the Mn–Mn pairs at 4.38 Å and all at 6.18 Å", "energy_meV_per_magnetic_atom": -9.3}, {"order": "parallel spins", "energy_meV_per_magnetic_atom": 0}]}, "ground_state": {"method": "r²SCAN", "program": "dft", "energy_above_hull_meV_per_atom": 54}, "notes_on_the_results": {"notes": ["By their coarse meshes of k-points, the list's energies can be several meV off.", "Spins are opposed in all of the Mn–Mn pairs at 4.38 Å and in none at 6.18 Å. The spins form alternating (110) layers, 3.1 Å apart.", "This is the lowest state found from six collinear starts. The list's distances and energies, per Mn, are from rougher runs with fewer k-points, on the structure relaxed from parallel spins. With the full k-points, and relaxed only where that promised a gain, this state lies 114 meV per Mn below parallel spins. Relaxing this order promised next to no gain, so its structure is the one to which the parallel start relaxed. The list leaves out further states, from +36 up."]}}